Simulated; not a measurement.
{"formula": "Al17O21N3", "space_group": "P1", "property": "point defect", "of": {"defect": "Fe on Al's site", "site": ["Al", "1a", 0.0035, 0.9971, 0.5058]}, "method": {"name": "r²SCAN supercell at one k-point, searched from several starting structures in PBEsol, relaxed in VASP, given its energies by single points in our DFT code, corrected for its size, and set against HSE06's band edges", "program": "VASP 6.6.1 for the supercells' structures, with our DFT code for their energies, our DFT code for the band edges and the permittivity, and pydefect 0.10.1 for the correction", "known_error": "Twenty-nine levels of Ti to Cu, nearly all in tetrahedral semiconductors, were 0.2 eV from measured ones on average, but both in gaps of over 3.5 eV were 0.8 too high; formation energies were 0.5 eV off for Schottky and Frenkel pairs, nearly all in halides, and a like calculation of neutral oxygen vacancies was 0.8 eV off. All those tests but the oxygen vacancies' had VASP's energies for the supercells, and not our DFT code's. The cells weren't relaxed again in our DFT code, which would usually change the energies only slightly. A capture's relaxation and emission peak are more sensitive to that."}, "notes": ["Charges from +1 to −3 were calculated, in a supercell of 82 atoms whose images lie 9.6 Å apart. There, at one mean-value k-point, away from Γ, VASP relaxed 28 defect structures with PBEsol, and then, with r²SCAN, the best at each charge that the defect held. A relaxation stops, often at its first step in the second functional, once it is predicted to gain under 4 meV more in the first or 8 meV in the second, and that gain is counted. One that runs out of steps may have up to 50 meV left. The size correction (after Kumagai and Oba) uses a static permittivity of 8.9 to 9.5 by axis. Of three sites it is on the one that is lowest at a charge of −1, by 0.74 and 2.16 eV in PBEsol. Its other charges were started only there, and on another site its levels may differ. Of the 17 sites that Al has, only three were calculated.", "The remaining notes are on the crystal's structure and ground state.", "The gap in r²SCAN is typically 20 to 30% too narrow, by our tests."], "caution": "Some of these results are doubtful; see the notes after them.", "structure": {"cell": {"a": 5.656, "b": 7.923, "c": 9.643, "alpha": 66.24, "beta": 73, "gamma": 89.6}, "sites": [["Al", "1a", 0, 0, 0], ["Al", "1a", 0.0035, 0.9971, 0.5058], ["Al", "1a", 0.0824, 0.7012, 0.8335], ["Al", "1a", 0.1705, 0.1707, 0.6706], ["Al", "1a", 0.1809, 0.6571, 0.1637], ["Al", "1a", 0.2632, 0.6252, 0.5082], ["Al", "1a", 0.3358, 0.3366, 0.8489], ["Al", "1a", 0.3517, 0.3309, 0.3306], ["Al", "1a", 0.419, 0.0327, 0.1677], ["Al", "1a", 0.5026, 0.9963, 0.5072], ["Al", "1a", 0.5951, 0.9652, 0.8413], ["Al", "1a", 0.6521, 0.6619, 0.6833], ["Al", "1a", 0.6692, 0.6589, 0.1627], ["Al", "1a", 0.744, 0.3687, 0.505], ["Al", "1a", 0.8243, 0.3295, 0.8465], ["Al", "1a", 0.8287, 0.8228, 0.3447], ["Al", "1a", 0.9233, 0.294, 0.1779], ["O", "1a", 0.0096, 0.2475, 0.0021], ["O", "1a", 0.0145, 0.2391, 0.5029], ["O", "1a", 0.1456, 0.904, 0.1723], ["O", "1a", 0.1682, 0.4164, 0.1891], ["O", "1a", 0.1678, 0.4046, 0.6833], ["O", "1a", 0.1694, 0.9242, 0.6612], ["O", "1a", 0.3206, 0.089, 0.843], ["O", "1a", 0.3272, 0.0814, 0.3427], ["O", "1a", 0.338, 0.5754, 0.8327], ["O", "1a", 0.3429, 0.5828, 0.3256], ["O", "1a", 0.4944, 0.7577, 0.0202], ["O", "1a", 0.504, 0.2407, 0.9958], ["O", "1a", 0.6619, 0.4175, 0.6837], ["O", "1a", 0.6679, 0.4205, 0.1813], ["O", "1a", 0.6804, 0.9111, 0.6662], ["O", "1a", 0.6897, 0.9046, 0.1726], ["O", "1a", 0.8415, 0.0676, 0.3468], ["O", "1a", 0.8399, 0.5764, 0.8219], ["O", "1a", 0.8477, 0.5951, 0.326], ["O", "1a", 0.9982, 0.7589, 0.5003], ["O", "1a", 1.0001, 0.7455, 0.0138], ["N", "1a", 0.4823, 0.2355, 0.5063], ["N", "1a", 0.5239, 0.7585, 0.506], ["N", "1a", 0.8615, 0.0944, 0.8359]], "relaxed_in": "r²SCAN", "starting_structure": "a calculated one from the Materials Project"}, "values": {"host_band_gap_eV": 5.87, "stable_charges": [1, 0, -1, -2], "transition_levels": [{"charges": "+1/0", "above_valence_band_eV": 0.6, "below_conduction_band_eV": 5.27}, {"charges": "0/-1", "above_valence_band_eV": 2.77, "below_conduction_band_eV": 3.1}, {"charges": "-1/-2", "above_valence_band_eV": 5.59, "below_conduction_band_eV": 0.27}], "formation_energy_with_fermi_level_at_valence_band_top_eV": {"+1": 1.74, "0": 2.35, "-1": 5.12, "-2": 10.71}, "formation_energy_with_fermi_level_in_mid_gap_eV": 2.18, "growth_for_these_energies": {"favours_the_defect": "most", "chemical_potentials_from_elements_at_0_K_eV": {"Fe": 0.0, "Al": -2.23}, "in_equilibrium_with": ["the phases into which the crystal would decompose, in its place", "elemental Fe", "N₂ gas at 1000 K and 1 bar", "solid AlN from the Materials Project"]}, "unpaired_electrons": {"+1": 2, "0": 5, "-1": 4, "-2": 3}, "capture_of_a_carrier": {"charge_before": 0, "captures": "electron", "zero_phonon_line_eV": 3.1, "relaxation_energy_eV": 0.98, "mean_phonon_energy_meV": 88, "huang_rhys_factor": null, "classical_barrier_to_nonradiative_capture_eV": null, "emission_peak_if_radiative_eV": 2.12, "emission_width_at_300_K_eV": 0.71}}, "ground_state": {"method": "r²SCAN", "program": "our DFT code", "energy_above_hull_meV_per_atom": 52, "magnetic_order": "none"}, "notes_on_the_results": {"notes": ["Aligned by the mean electrostatic potential, HSE06's valence-band top lies 0.80 eV below r²SCAN's, and its conduction-band bottom 0.07 eV above r²SCAN's, whose gap is 4.99 eV with the supercell's settings. Unless it is said below, a deep level stays put while those edges move, so its depth changes by that edge's shift.", "The formation energies and levels are from single points in our DFT code with r²SCAN, at the same k-point, on the structures that VASP relaxed: the perfect cell's and the defect's at charges of +1, 0, −1, −2 and −3. The elements' energies are our DFT code's too, as the chemical potentials are. The structures, the spins, the orbitals that decide which states count and the relaxation that follows a capture are VASP's. So are r²SCAN's own gap and band edges above, and the energy by which the perfect crystal traps a carrier, which therefore compares only roughly with the energies here.", "At a charge of −1, with four unpaired electrons and 92% of the atoms' spin on one Fe, it has 6 O at 2.07 to 2.11 Å, where Al had 6 O at 1.89 to 1.94 Å. At a charge of −2, with three unpaired electrons and 95% of the atoms' spin on one Fe, it has 6 O at 2.15 to 2.20 Å, where Al had 6 O at 1.89 to 1.94 Å. At a charge of 0, with five unpaired electrons and 85% of the atoms' spin on one Fe, it has 6 O at 1.98 to 2.04 Å, where Al had 6 O at 1.89 to 1.94 Å. At a charge of +1, with two unpaired electrons and 82% of the atoms' spin on one Fe, it has 6 O at 1.89 to 1.93 Å, where Al had 6 O at 1.89 to 1.94 Å.", "These energies put the crystal 52 meV per atom above its competing phases of other formulas, so it is taken as level with them, which narrows the chemical potentials' range or fixes them.", "At a charge of 0 the defect can capture an electron from the conduction-band bottom, which frees 3.10 eV. The atoms then move, by 0.9 amu^½ Å in mass-weighted distance, and give 0.98 eV to phonons, so the emission peaks at 2.12 eV. Of that relaxation, 0.43 eV is the correction for the cell's size, mostly for the ions' polarisation beyond it. The motion and its forces are only those within the cell. By the forces that set off that motion, the phonons' mean energy is 88 meV. That makes the band 0.69 eV wide at half its height in the cold, and 0.71 eV at 300 K. The classical barrier to capture and the Huang–Rhys factor are too sensitive to the small forces that were left on the initial structure to be given. Any error in HSE06's gap passes into these energies. Stiff modes rule the phonons' mean energy, so a Huang–Rhys factor made from it would be a lower bound. This isn't the light of a transition within Fe's own d or f shells, which wasn't calculated. In our tests in GaN, this method's emission peaks were 0.15 to 0.9 eV too low.", "Where Fe has a partly filled d or f shell, its levels are less sure, since r²SCAN misplaces such a shell. That near the conduction-band bottom, and at so high a charge, (−1/−2) may not lie in the gap at all, given the error of the correction for the cell's size.", "With the Fermi level at the valence-band top, the formation energy is 17.83 eV at a charge of −3. By these runs that charge is never stable, and in a larger cell the defect may not keep it.", "N₂ and O₂ are taken as no richer than at 1000 K and 1 bar, and all else is at 0 K. With the Fermi level less than 0.75 eV below the conduction-band bottom its energy is below zero, so it would form until it had pushed the Fermi level back. No growth is in equilibrium with so unstable a crystal. Its own atoms' chemical potentials are on average 0.05 eV higher than those that are used, and one element's may be many times that, which would shift the formation energies, but not the levels.", "The level (+1/0) lies inside r²SCAN's own valence band, and would leave the gap if it moved with that edge to HSE06's. By this method, the last hole at a charge of +1 is bound hardly more deeply, if at all, than one that traps itself in the perfect crystal, which gains 1.18 eV with its self-interaction avoided. So it may belong or pass to the host, and that charge may not be stable. Only the nearest neighbours are listed, so longer bonds may be left out. HSE06 often makes so wide a gap too narrow, by a few tenths of an eV or, in the widest, by over 2 eV, so levels may lie further from one edge or both than is given, and one just inside the true gap may be missed. The edges' error also passes into the formation energies of charged states, and of those with a shallow or localised carrier."]}, "run_times": {"this_property": ["Our DFT code, r²SCAN single point (41 atoms, 36 k-points): 31 s on 4 vCPUs (Intel Xeon 6975P-C).", "Our DFT code, HSE06 single point with band energies (41 atoms, 16 k-points, bands at 2 k-points): 3.2 min on 16 vCPUs (AMD EPYC).", "Our DFT code, r²SCAN single point with band energies (41 atoms, 54 k-points, bands at 4 k-points): 38 s on 4 vCPUs (AMD EPYC 9R45).", "Our DFT code, r²SCAN DFPT Γ-point phonons, permittivity and Born charges with their ground state (41 atoms, 36 k-points, further k-points of its own for the field's response): 2.4 min on 16 vCPUs (AMD EPYC).", "pydefect, finite-size charge corrections, 33 runs: 2 to 3 s each on 4 vCPUs, summing to 76 s.", "Our DFT code, r²SCAN single point, 6 runs (82 atoms, 1 k-point): from 26 s (spin-polarised) to 98 s (spin-polarised, charged cell) on 4 vCPUs (Intel Xeon), summing to 6.2 min.", "Its runs, timed or not, include those on the perfect crystal, and any on an element, but not those behind its hull of competing phases."]}}